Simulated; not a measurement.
{"property": "binding energies and charge levels of a defect pair", "host": "bixbyite In₂O₃", "formula": "In2O3", "space_group": "Ia-3", "defect": "F on a site of O next to Zr on a site of In", "symbol": "F_O–Zr_In", "method": "The defects' values and the gaps are calculated by DFT, and not measured. The main ones are the hybrid HSE06's, with PBE0's and r²SCAN's beside them where those were obtained. The program is the DFT code, a plane-wave PAW code, at 420 eV, with one mean-value k-point in each supercell. In every functional the cell is held at r²SCAN's lattice, and the host's sites and the distances between them are r²SCAN's. At each charge r²SCAN relaxed many starts in the small cell (sites, bonds made or broken, spins and random moves), and the best of those in the main cell. HSE06 then relaxed the best few at the charges that might be stable, with further starts where a carrier might settle on one atom. PBE0, whose gap is wider, relaxed HSE06's lowest states again. Charged cells have Kumagai and Oba's correction (Phys. Rev. B 89, 195205), by our own code, with the static permittivity. Band edges are the perfect crystal's in the same functional, a hybrid's from a coarse mesh plus r²SCAN's change to a fine one, and they aren't shifted to the measured gap. As a check of the size, r²SCAN's lowest structures were relaxed again in the large cell. There is no spin–orbit coupling, dispersion term or vibrational energy. Each run's spin is collinear and fixed. Open shells with no net spin were tried only on dangling bonds in a covalent crystal, or where some moments had turned over by themselves. Holes on separate anions were mostly tried only with parallel spins, so their net spin is undecided.", "known_error": "Against 60 measured levels of pairs, most of them in Si and none a deep one in an oxide, this method's HSE06 missed by 0.09 eV on average and by at most 0.42, so close levels or spins may be in the wrong order, and 14 of the 60 came out metastable or at or beyond a band's edge. Against 18 measured binding energies HSE06 missed by 0.21 eV on average and by at most 0.74, nearly always binding too strongly. Other functionals' values weren't checked against measurements. Levels in wide-gap oxides and nitrides are probably less sure, since they move with the share of exact exchange. The large cell moved about 95% of r²SCAN's levels and bindings by 0.09 eV or less, though it tends to move a layered host's further. Searching 61 defects again, with three times the random moves, found a lower state in HSE06 for 5 of them, by 0.2 to 0.5 eV, and at 7 of 183 stable charges.", "definitions": "The two parts are nearest neighbours of their kinds of site, and an interstitial lies beside its partner or on an atom beside it. A binding energy is the separate parts' energy less the pair's, so it's positive where they attract. At a fixed charge the parts share it in the cheapest way that their counted states allow, which may leave a hole (h⁺) or an electron (e⁻) to the crystal. At a given Fermi level each has its own stable charge, and electrons come and go at that level. A neutral defect is the lowest of its neutral state and its charged ones with their carriers given to the crystal, at the band's edge or self-trapped. Each charge has the lowest sites, shape and spin that were found for it, so a level may join states on unlike sites. Levels are thermodynamic. Stable charges, structures and unlabelled values are HSE06's. A level at or just beyond an edge is of a localised state, and may lie inside the real gap, above all where HSE06's is too narrow. Another functional's values are for the same charges, from its own valence band, and may lie outside its own gap. They're left out where no such state was obtained in it, or its lowest isn't counted. A state isn't counted if a carrier has over 30% of its weight spread on the far half of the atoms, so shallow, hydrogen-like levels are missing, and such a donor or acceptor shows as charged across the gap. Nor is one in which the host breaks down at an extreme charge, by joining its anions with more holes than the parts bring or by further atoms leaving their sites, though most that have a milder charge's shape do count, as do most pairs with v_O at +2. Such states weren't searched in full. A state's energy is its cell's less the perfect cell's, with its electrons exchanged at the valence band's top and no reservoir for its atoms. Its nearest atoms are in Å from its middle. An atom's moment is the spin in its share of the cell, which can be a neighbour's dangling bond's. A small v is a vacancy.", "band_gap_eV": {"HSE06": 2.6, "PBE0": 3.3, "r2SCAN": 1.66}, "binding_energies": {"at_fixed_charge": [{"reaction": "F_O(+1) + Zr_In(+1) → F_O–Zr_In(+2)", "binding_eV": {"HSE06": -0.47, "PBE0": -0.47, "r2SCAN": -0.47, "r2SCAN_in_the_large_cell": -0.47}}], "by_fermi_level_in_HSE06": [{"fermi_level": "the host's own trapped hole's", "reaction": "F_O(+1) + Zr_In(+1) → F_O–Zr_In(+2)", "binding_eV": {"HSE06": -0.47}}, {"fermi_level": "mid-gap", "reaction": "F_O(+1) + Zr_In(+1) → F_O–Zr_In(+2)", "binding_eV": {"HSE06": -0.47}}, {"fermi_level": "the conduction band's bottom", "reaction": "F_O(+1) + Zr_In(+1) → F_O–Zr_In(+2)", "binding_eV": {"HSE06": -0.47}}], "between_neutral_defects_in_HSE06": {"binding_eV": {"HSE06": -0.47}, "with_their_carriers_in_the_crystal": ["F_O–Zr_In(+2)", "F_O(+1)", "Zr_In(+1)"]}, "further_apart_in_r2SCAN": {"charge": 2, "about": "Some pairings beyond nearest neighbours, on the nearest pair's kinds of site, each relaxed once at its spin, with no search. A negative energy means that it's bound more strongly.", "pairings": [{"sites_apart_Å": 3.83, "energy_above_the_nearest_pair_eV": {"r2SCAN": -0.11}}, {"sites_apart_Å": 4.03, "energy_above_the_nearest_pair_eV": {"r2SCAN": -0.18}}, {"sites_apart_Å": 4.28, "energy_above_the_nearest_pair_eV": {"r2SCAN": -0.2}}, {"sites_apart_Å": 4.3, "energy_above_the_nearest_pair_eV": {"r2SCAN": -0.2}}, {"sites_apart_Å": 4.31, "energy_above_the_nearest_pair_eV": {"r2SCAN": -0.14}}, {"sites_apart_Å": 4.34, "energy_above_the_nearest_pair_eV": {"r2SCAN": -0.13}}, {"sites_apart_Å": 4.78, "energy_above_the_nearest_pair_eV": {"r2SCAN": -0.18}}, {"sites_apart_Å": 4.98, "energy_above_the_nearest_pair_eV": {"r2SCAN": -0.19}}]}}, "stable_charges_in_HSE06": [2], "charge_transition_levels": [], "parts_alone": {"F_O": {"stable_charges_in_HSE06": [1], "charge_transition_levels": []}, "Zr_In": {"stable_charges_in_HSE06": [1], "charge_transition_levels": []}}, "states": [{"method": "HSE06", "charge": 2, "stable_for_fermi_levels_eV": [0.0, 2.6], "net_spin_μB": 0, "structure": "One F lies on a 4-fold site of O, with 1 Zr at 2.16 Å, 3 In at 2.34 to 2.48 Å and 5 O at 2.69 to 2.89 Å. One Zr lies on a 6-fold site of In, with 5 O at 2.03 to 2.17 Å and 1 F at 2.16 Å. Those two atoms are 2.16 Å apart.", "energy_eV": {"HSE06": 1163.839}, "of_which_Kumagai_Oba_correction_eV": 0.611, "nearest_atoms": ["F 0.45 0.55 0.82", "Zr -0.45 -0.55 -0.82", "O -1.27 -1.52 0.77", "O 0.89 -1.99 -1.46", "O -1.80 -1.64 -1.94", "O -1.66 1.03 -1.44", "O 1.03 0.70 -1.80", "In -0.40 2.18 2.26", "In 2.28 -0.17 2.28", "In 1.89 2.16 -0.41", "O 1.00 1.11 3.51", "O 3.24 1.08 0.78", "O 1.04 3.35 1.18"], "next_state_found": {"method": "HSE06", "higher_by_eV": {"HSE06": 0.12}, "net_spin_μB": 0, "structure": "One F lies on a 4-fold site of O, with 1 Zr at 2.18 Å, 3 In at 2.30 to 2.52 Å and 5 O at 2.68 to 2.89 Å. One Zr lies on a 6-fold site of In, with 5 O at 2.01 to 2.18 Å and 1 F at 2.18 Å. Those two atoms are 2.18 Å apart."}}], "search": {"charges_tried": [0, 1, 2], "r2SCAN_relaxations_in_the_small_cell": 169, "r2SCAN_relaxations_in_the_main_cell": 7, "HSE06_relaxations": 3}, "host_crystal": {"lattice": "relaxed in r²SCAN", "primitive_cell_Å": ["5.0785 5.0785 5.0785", "5.0785 -5.0785 -5.0785", "-5.0785 5.0785 -5.0785"], "atoms_Å": ["In 0.0000 0.0000 0.0000", "In 0.0000 5.0785 0.0000", "In 0.0000 0.0000 -5.0785", "In 5.0785 0.0000 0.0000", "In -2.1945 5.0785 -2.5393", "In 7.2731 0.0000 -2.5393", "In 2.1945 0.0000 -2.5393", "In 2.8840 5.0785 -2.5393", "In 2.5393 2.8840 0.0000", "In 2.5393 2.1945 -5.0785", "In 7.6178 2.1945 0.0000", "In -2.5393 2.8840 -5.0785", "In 0.0000 2.5393 -7.2731", "In 5.0785 2.5393 2.1945", "In 5.0785 2.5393 -2.8840", "In 0.0000 2.5393 -2.1945", "O 0.9685 1.4232 -3.7361", "O 4.1100 3.6553 -1.3424", "O -0.9685 3.6553 -3.7361", "O 6.0471 1.4232 -1.3424", "O 0.9685 8.7339 -1.3424", "O 4.1100 -3.6553 -3.7361", "O -0.9685 6.5017 -1.3424", "O 6.0471 -1.4232 -3.7361", "O 1.3424 6.0471 -3.6553", "O 3.7361 -0.9685 -1.4232", "O 1.3424 4.1100 -1.4232", "O 3.7361 0.9685 -3.6553", "O 3.7361 6.0471 3.6553", "O 1.3424 -0.9685 -8.7339", "O 3.7361 4.1100 1.4232", "O 1.3424 0.9685 -6.5017", "O 1.4232 6.4210 0.9685", "O 3.6553 -1.3424 -6.0471", "O 3.6553 6.4210 -0.9685", "O 1.4232 -1.3424 -4.1100", "O 3.6553 3.7361 -4.1100", "O 1.4232 1.3424 -0.9685", "O 1.4232 3.7361 -6.0471", "O 3.6553 1.3424 0.9685"], "static_permittivity_in_r2SCAN_xx_yy_zz": [10.5, 10.5, 10.5], "supercells": {"small": {"atoms": 80, "nearest_image_Å": 10.2}, "main": {"atoms": 160, "nearest_image_Å": 14.4, "matrix": [[-1, 1, 0], [-1, -1, -2], [-1, -2, -1]], "k_point": [-0.02, 0.52, -0.25]}, "large": {"atoms": 320, "nearest_image_Å": 17.6}}}, "notes_on_the_results": {"notes_with_values_in_HSE06_unless_they_name_another_method": ["In HSE06 the host traps a hole by itself, 0.11 eV from the band's edge, so a further one that a defect holds no more than 0.05 eV deeper isn't counted."]}, "run_times": ["search of many r²SCAN relaxations, four at a time, in the small cell, 7 runs (80 atoms): 469 to 1,263 s each on 16 vCPUs (AMD EPYC, Intel Xeon).", "r²SCAN relaxation, in the main cell, 16 runs: 64 to 176 s each on 8 vCPUs (AMD EPYC).", "HSE06 band edges, in the primitive cell (40 atoms): 15 s on 32 vCPUs (AMD EPYC).", "r²SCAN band edges, in the primitive cell, 2 runs (40 atoms): 7 to 12 s each on 32 vCPUs (AMD EPYC).", "HSE06 relaxation, in the main cell, 4 runs: 6 to 8 s each on one H100.", "r²SCAN relaxation, in the large cell: 54 s on 32 vCPUs (AMD EPYC).", "r²SCAN relaxation, in the large cell: 7 s on one H100.", "PBE0 relaxation, in the main cell, 2 runs: 7 s each on one H100.", "PBE0 band edges, in the primitive cell (40 atoms): 12 s on 32 vCPUs (AMD EPYC)."]}